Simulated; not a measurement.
{"material": "amorphous SiO₂/largely crystalline HfO₂ with an oxide layer of 50% Bi and 50% Sn, at 3.6×10¹⁴ cations/cm²", "family": "thinner and thicker dipole layers between amorphous silica and largely crystalline hafnia", "design": {"dopant": "Bi", "codopant": "Sn", "share": 50, "cations": 4}, "added_cations_1e14_per_cm2": {"Bi": 1.81, "Sn": 1.81}, "method": "Learned potentials made this structure. NEP89 quenched the two films, and PET-MAD relaxed them, and then, with every mass set to 25 u, melted the middle of the stack at 5000 K, held it at 3200 K for 4.5 ps, cooled it to 1400 K in 9 ps and then to 100 K, and relaxed it. r²SCAN at 500 eV (PAW, Γ point, dipole correction) then relaxed it for up to 12 steps, towards 0.12 eV/Å. Atoms tagged 0 stayed where the potentials put them, and those tagged 2 moved as one body. The undoped stacks' and crystalline oxides' values were calculated beforehand in the DFT code, with the same PAW files. A threshold shift is the vacuum step of a blank, which is the same stack with a layer of HfO₂, less this stack's. The blank's layer has as many cations as this one. What HSE06 adds to the blank is taken from a blank with eight. No cell was tested for whether bonds still join the silica to the hafnia.", "check_against_measurements": "At this dose the method failed its check. With La, Al and Y, mean shifts from the blank were 0.165 V off, where predicting no shift gives 0.166, though the three came out in the measured order. From the stack with no layer, which wasn't the check's zero, they were 0.05 V off. The measured values were interpolated or scaled from other doses, and the other elements and quantities are unchecked at this one. No measured shift was compared for Bi. No measured shift was compared for Sn.", "limits": "There is no silicon channel, gate metal or fixed charge, and the layer was put at the interface by hand. The potentials have no explicit long-range electrostatics. PET-MAD's energies favour large dipoles more than r²SCAN's do, so it probably exaggerates differences between layers. The slab's free faces can set its gap. The melt's height is fixed by an assumed volume for each oxide, which the added thickness mostly repeats.", "note": "This is one small glass. Its step scatters from glass to glass by 0.6 to 1.2 V, depending on the layer, so only the mean of many is a prediction. A state's shares are as the DFT code divides it among the atoms, and another division would give other shares.", "zero_of_the_shifts": "The blank only adds HfO₂ to HfO₂, which should shift nothing, yet its vacuum step lies 0.21 ± 0.05 V from that of the stack with no layer, for an unknown cause. So the zero of these shifts is unsure by about that much, and those from the blank were mostly more negative than the measured ones. This layer's mean shift is negative from the blank and positive from the stack with no layer, so the calculation doesn't show which way it moves a threshold.", "threshold_shift_of_all_cells_V": {"mean": -0.192, "standard_error": 0.061, "cells": 123, "mean_from_the_stack_with_no_layer": 0.01}, "r2SCAN": {"vacuum_step_hafnia_less_silica_eV": -1.768, "slab_gap_eV": 3.857, "highest_filled_state_shares": {"O": 0.96, "Si": 0.01, "Hf": 0.01, "Bi": 0.0, "Sn": 0.01}, "lowest_empty_state_shares": {"O": 0.45, "Si": 0.01, "Hf": 0.18, "Bi": 0.36, "Sn": 0.0}, "threshold_shift_V": 1.443, "largest_force_left_eV_per_angstrom": 0.106, "dopants": {"Bi": {"effective_coordination_number": 2.86, "oxygen_bond_angstrom": 2.151, "share_of_its_oxygens_on_Si": 0.33, "share_of_its_oxygens_on_Hf": 0.5}, "Sn": {"effective_coordination_number": 4.45, "oxygen_bond_angstrom": 1.994, "share_of_its_oxygens_on_Si": 0.78, "share_of_its_oxygens_on_Hf": 0.22}}, "Si_O_Si_bridges": 41, "oxygens_on_one_Si": 14, "O_O_bonds": 0}, "structure_from_the_learned_potentials": {"cell_angstrom": [10.5, 10.5, 28.0], "elements": "O Si O O O O Si O O O Si O O O Si O O Si O Si O Si O O O Si O Si Si O Si Si O O O O Si O O O O O Si O O O O O Si Si Si Si O O O O O O O O Si O O Si Si Si O O Si O Si O Hf O O O Hf Hf Hf O O O Hf Hf O O O Hf Hf O O Hf O O O O Hf O O Hf Hf Hf O O O O O O Hf O Hf O O O O O Hf O Hf Hf O Hf O Hf O O O O O O Hf O Hf O O O O O Hf Hf O O O O Bi O O Sn O O Sn O Bi O O", "tags": "10101111011001011011101010001011110111000010000100101010010000010110110022222221112212211212111112211222112221112121212121212121221122121211121111111111111", "positions_angstrom": [[1.339, 0.488, 17.894], [9.276, 6.598, 8.772], [0.412, 1.899, 10.818], [2.996, 5.014, 5.055], [6.633, 10.384, 10.781], [5.448, 9.133, 15.433], [0.776, 5.171, 12.502], [7.766, 10.144, 13.233], [1.563, 6.036, 6.786], [8.722, 6.325, 10.268], [0.322, 0.358, 11.332], [9.256, 2.443, 7.339], [2.486, 1.594, 8.779], [2.809, 10.193, 14.002], [8.118, 1.306, 7.228], [9.418, 10.068, 11.104], [4.952, 3.787, 12.523], [5.619, 5.34, 8.326], [3.703, 0.618, 11.121], [2.802, 0.325, 9.814], [5.307, 1.238, 13.308], [3.418, 9.474, 7.309], [1.41, 1.473, 15.275], [8.483, 7.932, 8.253], [5.518, 6.466, 15.27], [4.455, 5.193, 5.758], [5.246, 6.572, 5.395], [1.819, 4.564, 6.122], [4.784, 7.784, 14.628], [4.248, 5.209, 7.416], [1.298, 0.095, 14.354], [0.296, 3.366, 10.197], [1.96, 3.312, 16.859], [9.225, 3.79, 10.299], [0.328, 7.123, 8.718], [7.156, 4.674, 11.694], [8.002, 0.074, 11.738], [1.13, 4.447, 11.09], [0.644, 3.569, 8.626], [4.739, 2.2, 7.472], [10.146, 8.079, 6.344], [4.772, 8.794, 6.733], [8.632, 4.993, 11.174], [6.522, 4.073, 7.807], [7.016, 1.912, 6.194], [3.622, 9.763, 8.912], [6.17, 6.789, 7.854], [8.03, 1.686, 11.356], [5.922, 2.996, 6.716], [5.887, 7.631, 6.48], [6.888, 1.435, 10.184], [8.675, 8.676, 6.828], [1.434, 10.143, 10.397], [8.685, 10.321, 6.877], [0.542, 0.367, 12.939], [0.257, 4.085, 6.019], [2.465, 3.141, 6.643], [3.536, 2.871, 14.557], [2.119, 8.528, 7.162], [7.323, 1.287, 8.643], [10.026, 3.853, 7.472], [3.101, 0.407, 6.576], [5.366, 3.873, 5.456], [5.754, 4.053, 11.124], [0.922, 7.451, 7.225], [4.99, 2.734, 13.815], [6.061, 2.995, 15.01], [9.201, 5.213, 7.873], [2.713, 2.305, 15.814], [5.321, 5.124, 9.933], [3.167, 1.871, 7.324], [7.318, 8.254, 5.99], [9.716, 2.507, 21.416], [8.361, 9.511, 22.876], [3.11, 6.007, 22.886], [8.36, 6.006, 22.878], [9.728, 6.006, 21.409], [7.059, 4.254, 22.515], [9.728, 9.508, 21.407], [10.28, 6.14, 15.448], [3.792, 1.502, 16.822], [1.247, 8.176, 18.039], [1.814, 7.756, 22.516], [7.065, 7.757, 22.507], [4.482, 4.264, 17.265], [8.302, 0.771, 20.926], [5.911, 2.509, 22.944], [0.256, 2.366, 17.774], [8.082, 7.778, 18.841], [3.052, 4.249, 20.935], [4.247, 5.882, 19.243], [1.806, 0.759, 22.523], [1.673, 2.617, 19.217], [7.978, 7.358, 14.068], [7.087, 4.527, 16.944], [3.973, 9.654, 19.078], [5.593, 6.031, 17.34], [0.658, 2.507, 22.945], [5.581, 4.254, 21.131], [5.494, 9.364, 17.559], [2.967, 4.212, 18.708], [4.476, 6.007, 21.413], [0.332, 4.254, 21.133], [5.92, 6.012, 22.936], [0.426, 9.612, 15.326], [9.465, 6.104, 19.256], [3.065, 7.759, 20.932], [5.58, 0.761, 21.131], [4.464, 2.508, 21.422], [9.437, 2.453, 19.315], [3.016, 1.01, 18.848], [6.947, 6.015, 18.967], [5.922, 9.505, 22.937], [3.197, 7.58, 14.69], [5.591, 7.758, 21.119], [6.792, 7.841, 17.238], [7.059, 0.76, 22.514], [7.018, 2.655, 18.686], [4.476, 9.509, 21.415], [10.494, 9.572, 17.33], [3.102, 2.51, 22.904], [2.888, 7.451, 18.842], [8.303, 4.248, 20.927], [8.194, 4.353, 18.744], [0.669, 6.01, 22.94], [9.425, 9.565, 19.22], [3.11, 9.51, 22.887], [4.266, 2.538, 19.271], [0.332, 0.761, 21.132], [3.051, 0.771, 20.936], [5.796, 2.736, 16.985], [5.076, 8.378, 13.076], [1.807, 4.254, 22.522], [8.352, 2.509, 22.895], [4.262, 7.691, 17.438], [0.343, 7.758, 21.123], [6.391, 0.703, 17.252], [8.316, 7.759, 20.922], [7.944, 0.792, 18.794], [0.242, 6.209, 17.527], [6.86, 9.511, 19.104], [0.668, 9.504, 22.938], [5.83, 2.634, 10.338], [1.358, 4.425, 13.816], [7.778, 9.145, 15.027], [9.863, 4.243, 17.481], [1.214, 6.696, 12.787], [1.775, 6.227, 14.716], [9.559, 5.143, 12.536], [9.314, 0.862, 17.254], [4.316, 10.172, 12.736], [1.669, 5.766, 19.056], [8.417, 5.474, 14.687], [2.075, 5.981, 16.662], [9.36, 7.817, 17.236]]}, "structure_after_r2SCAN": {"cell_angstrom": [10.5, 10.5, 28.0], "elements": "O Si O O O O Si O O O Si O O O Si O O Si O Si O Si O O O Si O Si Si O Si Si O O O O Si O O O O O Si O O O O O Si Si Si Si O O O O O O O O Si O O Si Si Si O O Si O Si O Hf O O O Hf Hf Hf O O O Hf Hf O O O Hf Hf O O Hf O O O O Hf O O Hf Hf Hf O O O O O O Hf O Hf O O O O O Hf O Hf Hf O Hf O Hf O O O O O O Hf O Hf O O O O O Hf Hf O O O O Bi O O Sn O O Sn O Bi O O", "tags": "10101111011001011011101010001011110111000010000100101010010000010110110022222221112212211212111112211222112221112121212121212121221122121211121111111111111", "positions_angstrom": [[1.245, 0.963, 17.731], [9.276, 6.598, 8.772], [0.204, 1.7, 10.468], [2.996, 5.014, 5.055], [6.507, 10.401, 10.683], [5.277, 9.503, 15.172], [0.85, 4.996, 12.529], [7.608, 9.791, 12.991], [1.563, 6.036, 6.786], [8.721, 6.344, 10.26], [0.231, 0.242, 11.148], [9.256, 2.443, 7.339], [2.486, 1.594, 8.779], [2.788, 10.464, 13.827], [8.118, 1.306, 7.228], [9.355, 9.887, 10.959], [4.901, 3.978, 12.405], [5.619, 5.34, 8.326], [3.652, 0.792, 11.05], [2.783, 0.323, 9.788], [5.374, 1.456, 13.209], [3.418, 9.474, 7.309], [1.36, 1.701, 15.023], [8.483, 7.932, 8.253], [5.291, 6.846, 15.114], [4.455, 5.193, 5.758], [5.246, 6.572, 5.395], [1.819, 4.564, 6.122], [4.542, 8.138, 14.492], [4.248, 5.209, 7.416], [1.259, 0.306, 14.132], [0.256, 3.251, 10.165], [1.968, 3.556, 16.597], [9.233, 3.796, 10.317], [0.328, 7.123, 8.718], [7.214, 4.689, 11.707], [7.932, -0.091, 11.588], [1.176, 4.064, 11.239], [0.644, 3.569, 8.626], [4.739, 2.2, 7.472], [10.146, 8.079, 6.344], [4.772, 8.794, 6.733], [8.679, 5.027, 11.178], [6.522, 4.073, 7.807], [7.016, 1.912, 6.194], [3.622, 9.763, 8.912], [6.17, 6.789, 7.854], [8.048, 1.551, 11.347], [5.922, 2.996, 6.716], [5.887, 7.631, 6.48], [6.885, 1.454, 10.175], [8.675, 8.676, 6.828], [1.454, 10.047, 10.352], [8.685, 10.321, 6.877], [0.444, 0.464, 12.739], [0.257, 4.085, 6.019], [2.465, 3.141, 6.643], [3.522, 3.092, 14.351], [2.119, 8.528, 7.162], [7.323, 1.287, 8.643], [10.026, 3.853, 7.472], [3.101, 0.407, 6.576], [5.366, 3.873, 5.456], [5.808, 4.146, 11.085], [0.922, 7.451, 7.225], [5.005, 2.952, 13.681], [6.058, 3.324, 14.851], [9.201, 5.213, 7.873], [2.666, 2.506, 15.569], [5.362, 5.201, 9.921], [3.167, 1.871, 7.324], [7.318, 8.254, 5.99], [9.662, 3.05, 21.156], [8.307, 10.054, 22.617], [3.056, 6.55, 22.627], [8.306, 6.549, 22.618], [9.674, 6.549, 21.15], [7.005, 4.797, 22.256], [9.674, 10.051, 21.148], [10.455, 6.634, 15.338], [3.764, 1.743, 16.595], [1.242, 8.642, 17.689], [1.76, 8.299, 22.257], [7.011, 8.3, 22.248], [4.452, 4.733, 17.019], [8.248, 1.314, 20.666], [5.857, 3.052, 22.685], [0.205, 2.839, 17.532], [7.978, 8.29, 18.598], [2.998, 4.792, 20.676], [4.182, 6.406, 18.974], [1.752, 1.302, 22.264], [1.593, 3.182, 18.978], [7.926, 7.058, 14.149], [7.083, 4.994, 16.692], [3.905, 10.175, 18.83], [5.508, 6.506, 17.111], [0.604, 3.05, 22.686], [5.527, 4.797, 20.872], [5.389, 9.909, 17.234], [2.85, 4.793, 18.38], [4.422, 6.55, 21.154], [0.278, 4.797, 20.874], [5.866, 6.555, 22.676], [0.347, 9.887, 15.124], [9.403, 6.602, 19.009], [3.011, 8.302, 20.672], [5.526, 1.304, 20.872], [4.41, 3.051, 21.163], [9.38, 2.984, 19.056], [2.944, 1.548, 18.61], [6.897, 6.51, 18.722], [5.868, 10.048, 22.678], [2.948, 7.912, 14.699], [5.537, 8.302, 20.86], [6.711, 8.338, 16.968], [7.005, 1.303, 22.255], [6.964, 3.156, 18.486], [4.422, 10.052, 21.156], [10.437, 10.07, 17.083], [3.048, 3.053, 22.645], [2.866, 8.014, 18.626], [8.249, 4.791, 20.668], [8.147, 4.849, 18.506], [0.615, 6.553, 22.681], [9.358, 10.079, 18.968], [3.056, 10.053, 22.628], [4.205, 3.069, 18.964], [0.278, 1.304, 20.873], [2.997, 1.314, 20.677], [5.736, 3.189, 16.823], [4.802, 8.523, 12.898], [1.753, 4.797, 22.263], [8.298, 3.052, 22.636], [4.221, 8.192, 17.222], [0.289, 8.301, 20.863], [6.384, 1.2, 17.012], [8.262, 8.302, 20.663], [7.888, 1.276, 18.534], [0.252, 6.759, 17.418], [6.776, 10.006, 18.82], [0.614, 10.047, 22.679], [5.908, 2.709, 10.342], [1.077, 4.43, 14.042], [7.822, 8.949, 14.877], [9.811, 4.745, 17.192], [1.604, 6.416, 12.641], [1.854, 6.288, 14.668], [9.668, 5.216, 12.471], [9.266, 1.36, 16.995], [4.362, 10.405, 12.631], [1.598, 6.38, 18.972], [8.782, 5.327, 14.789], [2.142, 6.109, 16.696], [9.292, 8.305, 17.03]]}, "run_times": ["melt and quench of 2 cells with the learned potential PET-MAD, 64 runs (155 atoms): 1,879 to 5,284 s each on 4 vCPUs (AMD EPYC, Intel Xeon).", "r²SCAN relaxation, 128 runs (155 atoms): 81 to 1,087 s each on 16 vCPUs (AMD EPYC, Intel Xeon).", "HSE06 single point, 4 runs (155 atoms): 502 to 830 s each on 16 vCPUs (AMD EPYC, Intel Xeon)."]}